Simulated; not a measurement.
{"formula": "Na4PuMo4O16", "space_group": "I4_1/a", "property": "refractive index and optical absorption", "method": {"name": "r²SCAN by independent particles, moved to HSE06's gap, without excitons, local fields, phonons or spin–orbit coupling", "program": "dft", "known_error": "We have no test on magnets, and in our tests on 54 other crystals with direct gaps over 1.2 eV, it missed the refractive index measured below the gap by 3% on average."}, "notes": ["In a magnet one shift for all transitions is crude, and those within an ion's own shell, which colour many such crystals, are missing. Its magnetic order, with its orbitals, has less symmetry than the given structure, and so adds to any difference between polarisations. Domains, or warmth, would average that part out. With Pu, spin–orbit coupling could lower the edge by anything from almost nothing to about 1.2 eV, and no value from this spectrum is corrected for that. If p, d or f levels of Pu form a band edge, spin–orbit coupling mixes them, which can brighten a weak or forbidden transition, though not one that parity forbids, and can shrink the spread between polarisations. r²SCAN misplaces the f levels of Pu, so the transitions from or to them are unreliable.", "Spin–orbit coupling, which is left out, splits a partly filled f shell, and may change the gap and this spectrum markedly.", "The onsets share the error of HSE06's gap. We have no test on such magnets, and in our tests on four magnetic dioxides of actinides HSE06 missed the measured gap by 0.3 eV on average.", "Coordinates of k are in the reciprocal axes of the conventional cell.", "The remaining notes are on the crystal's structure and ground state.", "A partly filled 5f shell has several states in r²SCAN, and a calculation can end in one that is up to 0.1 eV per atom above the lowest, with another gap and another ranking of the magnetic orders.", "r²SCAN puts the filled 5f levels of plutonium too high and the empty ones too low, so the real gap may be much wider than r²SCAN's, as it was by 1.5 to 2 eV in our tests of three dioxides.", "With spin–orbit coupling a gap in r²SCAN is usually too narrow, so it needn't be nearer the real one than the gap without.", "r²SCAN can choose the wrong magnetic order, or give one to a crystal that really has none."], "caution": "Some of these results are doubtful; see the notes after them.", "values": {"refractive_index_at_long_wavelengths": 1.9, "electronic_permittivity": 3.62, "refractive_index_at_589_nm": 1.95, "refractive_index_at_589_nm_by_polarisation": {"across c": 1.95, "along c": 1.94}, "birefringence_at_long_wavelengths": 0.009, "birefringence_at_589_nm": 0.009, "abbe_number": 28, "onset_of_direct_absorption_at_1_per_μm_eV": 3.52, "onset_above_band_gap_eV": 0.06, "onset_of_direct_absorption_at_10_per_μm_eV": 5.31, "direct_absorption_at_589_nm_per_μm": 0, "efficiency_of_an_ideal_solar_cell_0.5_μm_thick_by_direct_absorption_percent": 0.8}, "structure": {"origin_choice": 2, "cell": {"a": 11.323, "c": 11.664}, "sites": [["Na", "16f", 0.1167, 0.0298, 0.346], ["Pu", "4a", 0, 0.25, 0.125], ["Mo", "16f", 0.0896, 0.0679, 0.8719], ["O", "16f", 0.0406, 0.4059, 0.7982], ["O", "16f", 0.0603, 0.364, 0.2812], ["O", "16f", 0.0844, 0.4251, 0.0558], ["O", "16f", 0.1789, 0.4569, 0.4748]], "relaxed_in": "r²SCAN", "starting_structure": "a calculated one from the Materials Project"}, "ground_state": {"method": "r²SCAN", "program": "dft", "energy_above_hull_meV_per_atom": 0, "magnetic_order": "antiferromagnetic", "kind_of_order_is_decided_in_this_method": false}, "notes_on_the_results": {"notes": ["Every transition is moved up by 1.68 eV, which makes the least direct gap 3.46 eV, as in HSE06. That is also its band gap.", "The transition across r²SCAN's least direct gap, at the zone-boundary point k = (0.5, 0.5, 0), is forbidden or nearly so: its Kane energy 2|p|²/m is under 0.01 eV. The first transition at that point whose mean Kane energy is 1 eV or more lies 3.03 eV higher.", "Some polarisation reaches 1 per μm at 3.46 eV, and at 4.02 eV all of them do, a spread of 0.56 eV. By axis, it is first reached at 3.73 eV across c and 3.46 eV along c. In between, the strongest absorption falls back to 0.25 per μm, at 3.66 eV.", "Up to 10 eV, the mean ε₂, smoothed by 0.1 eV, has peaks of 0.55 at 4.6 eV and 6.6 at 6.8 eV.", "The order of its spins splits polarisations that the given structure makes alike, so the spread of the onsets is unsure, and the birefringence may owe something to that order.", "The remaining notes are on the crystal's structure and ground state.", "The ground state's moments on plutonium are the spins alone, without the orbital moments that spin–orbit coupling brings. The real moments on plutonium, and their order, may be quite different, or they may vanish.", "The magnetic order is undecided, since the lowest states are too close to rank with confidence.", "The gap depends on the order: in r²SCAN and on the same k-points, another state, with a net moment of 4.0 μB per formula unit, has a gap that is 0.12 eV narrower.", "A distortion to a lower symmetry strains the crystal by up to 0.8% and shifts atoms by up to 0.04 Å, which is averaged out in the structure that is given.", "The ground state's band edges weren't searched for again with spin–orbit coupling, so its gap with that may be too wide."]}, "run_times": {"this_property": ["HSE06 single point with band energies, 2 runs (50 atoms, 16 k-points, bands at 3 k-points, spin-polarised): 22 to 27 min each on 32 vCPUs (AMD EPYC).", "PBEsol+U single point, with its SCF unconverged, 2 runs (50 atoms, 4 k-points, spin-polarised): 5.8 to 8.8 min each on 4 vCPUs (AMD EPYC).", "PBEsol+U single point (50 atoms, 4 k-points, spin-polarised): 2.8 min on 16 vCPUs (AMD EPYC).", "PBEsol+U single point (50 atoms, 4 k-points, spin-polarised): 54 s on 4 vCPUs (AMD EPYC).", "PBEsol+U search for the lowest filling of the orbitals (50 atoms, 4 k-points, spin-polarised, light settings): 5.8 min on 16 vCPUs (AMD EPYC).", "r²SCAN single point with independent-particle optics, 2 runs (50 atoms, 60 k-points, spin-polarised): 9.2 min (1 k-point for the optics, 136 empty bands) and 40 min (220 empty bands, k·p interpolation between the k-points) on 16 vCPUs (AMD EPYC).", "Together these used 42 vCPU-hours."]}}